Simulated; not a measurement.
{"material": "amorphous Si₅₀Al₂₉Zr₂₁ oxide", "nominal_atomic_percent": {"Al": 10.16, "O": 64.97, "Si": 17.51, "Zr": 7.36}, "how_its_cells_were_made": "The learned potential PET-MAD-S 1.6 cooled 6 melts of about 98 atoms (starting temperature 3900 to 4000 K) at 86 to 88 K/ps, with its pressure corrected to DFT's, to 45% of their starting temperature, and then to 300 K in a few ps. VASP, in r²SCAN+rVV10 without spin, then relaxed each glass's atoms and volume at 0 K. Springs kept the hot anions from pairing. So fast a quench leaves more disorder than a real glass has, and the composition may really crystallise or unmix.", "cells": 6, "density": {"method": "The volume that VASP's r²SCAN+rVV10 gave after the learned potential's quench.", "known_error": "It was 4% from the measured density (root mean square) in 45 oxide glasses and dense films.", "g_per_cm3": 3.16}, "thermal_conductivity": {"method": "Calculated by the harmonic theory of Allen and Feldman, in r²SCAN+rVV10 without spin, by our plane-wave PAW DFT code. That relaxed each cell's atoms again at its volume, to 0.003 eV/Å, and found its force constants by perturbation theory, at 500 eV and Γ. They were interpolated to 4×4×4 wavevectors, with the long-ranged forces of the Born charges. A mode's diffusivity sums its couplings to the others by the heat flux, and we gave that sum's delta function a Gaussian's standard deviation of 1.4 to 1.5 meV, which is four spacings of the lower half of the modes. The modes have Bose–Einstein statistics, and the structure is frozen at every temperature. Anharmonicity, the long free paths of sound waves, any electrons' heat and a film's interfaces are left out.", "known_error": "It usually reads low, and it failed its check on films. For about 55 bulk oxide glasses at room temperature, it gave a median 0.8 of the measured value, and 0.65 to 1.1 for eight in ten. About a quarter of those were measured as diffusivities, which we multiplied by our own heat capacities. For 19 oxide and nitride films the median was 0.8 too, but that range was 0.5 to 1.6, and it predicted the changes between one laboratory's films no better than assuming none. In–Zn and In–Ga–Zn oxides read 0.45 to 0.75, and no oxide of Hf or Zr could be checked. Other temperatures are nearly unchecked, and the cold values can be much lower still, as Si₃N₄'s was at 100 K.", "numerical_tests": "In tests on three to fourteen oxide cells each, other k-points, a higher cutoff or HSE06 moved the value at 300 K by under 2%. Twice the atoms moved Al₂O₃'s by 2%, and SiO₂'s by −1 ± 8%. VASP's force constants, with our own sum, agreed within 3% in two cells.", "at_300_k_w_per_m_k": 0.888, "its_standard_error_over_the_cells": 0.02, "by_cell_at_300_k_w_per_m_k": {"1": 0.895, "2": 0.938, "3": 0.931, "4": 0.852, "5": 0.877, "6": 0.837}, "thermal_diffusivity_at_300_k_mm2_per_s": 0.436, "by_temperature_w_per_m_k": {"100 K": 0.427, "150 K": 0.603, "200 K": 0.729, "250 K": 0.82, "300 K": 0.888, "400 K": 0.98, "500 K": 1.04, "600 K": 1.07}}, "minimum_thermal_conductivity": {"method": "Cahill and Pohl's formula, for comparison, with the speeds of sound from Voigt's averages of VASP's r²SCAN+rVV10 elastic constants. For those a learned potential proposed how the ions follow a strain.", "known_error": "For about 75 oxides and nitrides, the value at 300 K was a median 1.0 times the measured one, and 0.7 to 1.6 for eight in ten. Such cells' Young's moduli average about a fifth under the measured ones, so the speeds are probably a tenth low.", "longitudinal_and_transverse_speeds_km_per_s": [5.77, 3.41], "at_300_k_w_per_m_k": 1.1, "at_high_temperature_w_per_m_k": 1.3}, "thermodynamics": {"method": "Our harmonic sums over the same r²SCAN+rVV10 modes of our DFT code, at constant volume.", "known_error": "They weren't checked against measurements. They leave out anharmonicity, expansion, the glass transition and the configurational entropy.", "heat_capacity_j_per_g_k": {"100 K": 0.229, "150 K": 0.365, "200 K": 0.478, "250 K": 0.57, "300 K": 0.645, "400 K": 0.753, "500 K": 0.824, "600 K": 0.87}, "vibrational_entropy_at_300_k_j_per_k_and_mole_of_atoms": 15.1, "zero_point_energy_mev_per_atom": 93.1}, "vibrations": {"method": "Our sums over the same harmonic r²SCAN+rVV10 modes and Allen–Feldman diffusivities of our DFT code, with the cells pooled. A participation ratio is 1 where all atoms share a mode's energy equally.", "known_error": "They weren't checked against measurements. In four cells of various glasses, VASP's wavenumbers agreed within about 5 cm⁻¹ (root mean square). So small a cell describes the lowest band poorly, and overstates a localised mode's participation ratio.", "columns": ["per cent of the modes", "their mean diffusivity in mm²/s", "per cent of the conductivity at 300 K", "their mean participation ratio at Γ", "per cent of the infrared intensity at Γ, by the Born charges of every cell"], "by_wavenumber_per_cm": {"0 to 100": [5.3, 0.825, 15.7, 0.35, 0.3], "100 to 200": [13.4, 0.608, 27.9, 0.43, 1.6], "200 to 300": [14.0, 0.471, 21.1, 0.44, 4.0], "300 to 400": [13.5, 0.367, 14.2, 0.45, 7.6], "400 to 500": [11.7, 0.307, 8.9, 0.42, 10.5], "500 to 600": [8.5, 0.268, 4.8, 0.34, 8.9], "600 to 700": [6.5, 0.262, 2.9, 0.29, 8.5], "700 to 800": [6.6, 0.231, 2.1, 0.26, 10.3], "800 to 900": [5.1, 0.148, 0.8, 0.15, 11.0], "900 to 1000": [5.3, 0.159, 0.7, 0.13, 12.8], "1000 to 1100": [5.8, 0.204, 0.7, 0.14, 15.2], "1100 to 1200": [3.9, 0.226, 0.4, 0.11, 8.6], "1200 to 1300": [0.5, 0.102, 0.0, 0.04, 0.7]}}, "dielectric_response": {"method": "Perturbation theory in r²SCAN+rVV10 by our DFT code, on a shifted 2×2×2 mesh, with the ions' part from the harmonic modes at Γ. One soft mode can dominate that part in a cell, so these are medians over every cell.", "known_error": "These weren't themselves checked against measurements. In 356 oxide cells both constants were a median 2% above those of a method in VASP, whose static constant erred by about 25% against measured oxides. That one was 1.6 to 1.8 times too high for five of nine films with much La or Zr, and only 0.4 to 0.6 of the four highest measured constants, those of Nb₂O₅, SrTa₂O₆, LaLuO₃ and a bismuth borate.", "electronic_dielectric_constant": 2.82, "static_dielectric_constant": 7.29, "mean_born_charges_e": {"Al": 2.8, "O": -1.84, "Si": 3.35, "Zr": 4.44}}, "run_times": ["r²SCAN+rVV10 relaxation, perturbation theory with a field and Allen–Feldman sums in our DFT code, 6 runs (97 to 103 atoms): 369 to 409 s each on 16 vCPUs (AMD EPYC)."]}